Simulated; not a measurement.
{"series": "Al(CH3)3* + RhCl(CO)2* → Al(CH3)3Cl* + Rh(CO)2*, on the clean faces of conductors", "what_changes": "the face", "about": "These values are gathered from the members' own records, and the series may have further members that aren't given here. A pair of members is compared in the methods that have both. The methods disagree on it if two put it in opposite orders, each by more than any stated margin, and it's otherwise too close to tell if one is within that margin. Signs are counted likewise. A percentage is null where the mean size is within the margin. Agreement between methods doesn't show that they're right.", "quantities": [{"quantity": "the reaction's energy, in eV", "methods_and_checks": ["Plane-wave PAW DFT. rev-vdW-DF2 made the structures and vibrations, from starts that learned potentials proposed, and r²SCAN+rVV10, optB88-vdW and RPBE are single points on those structures. optB88-vdW is close kin to rev-vdW-DF2, so their agreement shows little, and RPBE has no dispersion, so it binds large fragments too weakly. A star marks what is adsorbed. Each fragment is alone in its cell on a clean face, where a film that grows is crowded and rough. Energies are electronic, with no zero-point energy unless they say so. Against 9 binding energies of H, O and small molecules on Ru, Rh and Ir, derived from measurements, the mean absolute error was 0.33 eV (29% of the mean size) in rev-vdW-DF2, 0.49 (43%) in r²SCAN+rVV10, 0.33 (29%) in optB88-vdW and 0.29 (25%) in RPBE. In rev-vdW-DF2, all of them were too strong. RPBE's error is mostly that of NH₃ and two alkanes, which it binds too weakly or not at all. In rev-vdW-DF2, 7 differences between them of over 0.2 eV (0.61 on average) were 25% off, and 100% had the right sign. So rev-vdW-DF2 missed our pass mark (0.2 eV and 25%, with differences under 50% off and 85% right in sign). Trends between faces are barely tested. No measured case had a halogen, a precursor or a large ligand, or was on Mo or a compound. In all 26 whole reactions that were checked against tabulated enthalpies (of metal halides, carbonyls and RuO₄), all four methods put the way from the gaseous precursor to the film too far uphill, by a mean 1.6 to 1.9 eV a molecule (47% to 57% of the mean size). Their spread doesn't show this error, and how it's shared among the steps is unknown."], "members": [{"member": "Rh(100)", "rev-vdW-DF2": 0.95, "r²SCAN+rVV10": 1.23, "optB88-vdW": 0.72, "RPBE": 0.27}, {"member": "Rh(111)", "note": "Al(CH3)3Cl* has a pose 1.26 eV lower in rev-vdW-DF2 that counts as broken, though its Al–C distance is only 2.71 Å, so its energy depends on where a bond is taken to end. Rh(CO)2* has a ligand that touches its Rh only by another atom than the usual C, which is 2.59 Å away.", "rev-vdW-DF2": 1.08, "r²SCAN+rVV10": 1.25, "optB88-vdW": 0.98, "RPBE": 0.71}, {"member": "Rh(211)", "note": "Al(CH3)3Cl* has a pose 0.72 eV lower in rev-vdW-DF2 that counts as broken, though its Al–C distance is only 2.72 Å, so its energy depends on where a bond is taken to end.", "rev-vdW-DF2": 0.76, "r²SCAN+rVV10": 0.9, "optB88-vdW": 0.61, "RPBE": 0.17}, {"member": "RhAl(110)", "note": "Al(CH3)3Cl* has a pose 0.47 eV lower in rev-vdW-DF2 that counts as broken, though its Al–C distance is only 2.76 Å, so its energy depends on where a bond is taken to end.", "rev-vdW-DF2": -0.23, "r²SCAN+rVV10": -0.28, "optB88-vdW": -0.24, "RPBE": -0.18}], "agreement": {"margin": 0.05, "all methods but RPBE": {"on_each_member's_sign": {"agree": 4, "disagree": 0}, "on_each_pair's_order": {"agree": 5, "disagree": 0, "too_close_to_tell": 1}}, "all methods": {"on_each_member's_sign": {"agree": 4, "disagree": 0}, "on_each_pair's_order": {"agree": 5, "disagree": 0, "too_close_to_tell": 1}}, "r²SCAN+rVV10 against rev-vdW-DF2": {"on_each_member's_sign": {"agree": 4, "disagree": 0}, "on_each_pair's_order": {"agree": 5, "disagree": 0, "too_close_to_tell": 1}, "mean_difference": 0.135, "mean_absolute_difference_as_percent_of_the_mean_size": 21.2, "mean_absolute_difference_in_changes_between_members_as_percent_of_their_mean_size": 24.8}, "optB88-vdW against rev-vdW-DF2": {"on_each_member's_sign": {"agree": 4, "disagree": 0}, "on_each_pair's_order": {"agree": 6, "disagree": 0}, "mean_difference": -0.123, "mean_absolute_difference_as_percent_of_the_mean_size": 16.2, "mean_absolute_difference_in_changes_between_members_as_percent_of_their_mean_size": 17.2}, "RPBE against rev-vdW-DF2": {"on_each_member's_sign": {"agree": 4, "disagree": 0}, "on_each_pair's_order": {"agree": 6, "disagree": 0}, "mean_difference": -0.398, "mean_absolute_difference_as_percent_of_the_mean_size": 56.0, "mean_absolute_difference_in_changes_between_members_as_percent_of_their_mean_size": 58.5}}}, {"quantity": "the barrier, as the rise from the reactants to the highest of them, the top and the products, in eV", "methods_and_checks": ["Plane-wave PAW DFT. rev-vdW-DF2 made the structures and vibrations, from starts that learned potentials proposed, and r²SCAN+rVV10, optB88-vdW and RPBE are single points on those structures. optB88-vdW is close kin to rev-vdW-DF2, so their agreement shows little, and RPBE has no dispersion, so it binds large fragments too weakly. A star marks what is adsorbed. Each fragment is alone in its cell on a clean face, where a film that grows is crowded and rough. Energies are electronic, with no zero-point energy unless they say so. Against 15 barriers of small molecules on Ru, Rh, Ir and NiAl, derived from measurements (three are those of functionals that match molecular beams, one of them RPBE), the mean absolute error was 0.41 eV (46% of the mean size) in rev-vdW-DF2, 0.50 (55%) in r²SCAN+rVV10, 0.35 (39%) in optB88-vdW and 0.16 (18%) in RPBE. On average rev-vdW-DF2 put the 7 from the gas 0.56 eV (77%) too low, the 5 splittings on the surface 0.29 eV (31%) too low and the 3 recombinations 0.28 eV (22%) too high. In rev-vdW-DF2, 29 differences between them of over 0.2 eV (0.87 on average) were 58% off, and 86% had the right sign. So rev-vdW-DF2 missed our pass mark (0.2 eV and 25%, with differences under 50% off and 85% right in sign). RPBE met it. Trends between faces are barely tested. No measured case had a halogen, a precursor or a large ligand, or was on Mo or a silicide. In all 26 whole reactions that were checked against tabulated enthalpies (of metal halides, carbonyls and RuO₄), all four methods put the way from the gaseous precursor to the film too far uphill, by a mean 1.6 to 1.9 eV a molecule (47% to 57% of the mean size). Their spread doesn't show this error, and how it's shared among the steps is unknown."], "members": [{"member": "Rh(100)", "rev-vdW-DF2": 0.95, "r²SCAN+rVV10": 1.23, "optB88-vdW": 0.72, "RPBE": 0.27}, {"member": "Rh(111)", "note": "On the lowest proposed path DFT couldn't converge this step's saddle, so the barrier is only an estimate, which may be too high or too low. Al(CH3)3Cl* has a pose 1.26 eV lower in rev-vdW-DF2 that counts as broken, though its Al–C distance is only 2.71 Å, so its energy depends on where a bond is taken to end. Rh(CO)2* has a ligand that touches its Rh only by another atom than the usual C, which is 2.59 Å away.", "rev-vdW-DF2": 1.08, "r²SCAN+rVV10": 1.25, "optB88-vdW": 0.98, "RPBE": 0.95}, {"member": "RhAl(110)", "note": "Al(CH3)3Cl* has a pose 0.47 eV lower in rev-vdW-DF2 that counts as broken, though its Al–C distance is only 2.76 Å, so its energy depends on where a bond is taken to end.", "rev-vdW-DF2": 0.29, "r²SCAN+rVV10": 0.24, "optB88-vdW": 0.25, "RPBE": 0.4}], "agreement": {"margin": 0.05, "all methods but RPBE": {"on_each_member's_sign": {"agree": 3, "disagree": 0}, "on_each_pair's_order": {"agree": 2, "disagree": 0, "too_close_to_tell": 1}}, "all methods": {"on_each_member's_sign": {"agree": 3, "disagree": 0}, "on_each_pair's_order": {"agree": 1, "disagree": 1, "too_close_to_tell": 1}}, "r²SCAN+rVV10 against rev-vdW-DF2": {"on_each_member's_sign": {"agree": 3, "disagree": 0}, "on_each_pair's_order": {"agree": 2, "disagree": 0, "too_close_to_tell": 1}, "mean_difference": 0.133, "mean_absolute_difference_as_percent_of_the_mean_size": 21.6, "mean_absolute_difference_in_changes_between_members_as_percent_of_their_mean_size": 41.8}, "optB88-vdW against rev-vdW-DF2": {"on_each_member's_sign": {"agree": 3, "disagree": 0}, "on_each_pair's_order": {"agree": 3, "disagree": 0}, "mean_difference": -0.123, "mean_absolute_difference_as_percent_of_the_mean_size": 15.9, "mean_absolute_difference_in_changes_between_members_as_percent_of_their_mean_size": 24.1}, "RPBE against rev-vdW-DF2": {"on_each_member's_sign": {"agree": 3, "disagree": 0}, "on_each_pair's_order": {"agree": 2, "disagree": 1}, "mean_difference": -0.233, "mean_absolute_difference_as_percent_of_the_mean_size": 39.7, "mean_absolute_difference_in_changes_between_members_as_percent_of_their_mean_size": 100.0}}}]}